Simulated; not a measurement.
{"formula": "Nd3SbO7", "space_group": "Cmcm", "property": "relaxed structure and formation energy", "method": {"name": "r²SCAN", "program": "our DFT code", "known_error": "On compounds of trivalent lanthanides with 4f in the core in our tests, it missed measured volumes by 1.5% and five formation enthalpies by 0.1 eV per atom on average. Its competing phases and elements may have used one too. Put on one zero, their energies agreed within 0.13 meV per atom in nine of ten, but about one magnetic run in fifty ended in another state."}, "notes": ["A learned potential took the relaxation's first steps, and DFT finished it. No distortion of lower symmetry was looked for, except any that an order of spins or orbitals brings, so the crystal may be unstable against one.", "The values with spin–orbit coupling rest on a further run, with no atom moved. All the others leave it out. In our tests on six compounds, our DFT code and VASP differed by 0.01 eV per atom on average in the coupling's effect on the formation energy.", "The hull is built from a list of measured and predicted phases of these elements, in the same method. Most of those were relaxed by a learned potential and then loosely by DFT, which in a few left the potential's cell as it was.", "A label such as Nd1 counts that element's sites, in the structure's order.", "The formation energy is relative to double hcp Nd, rhombohedral Sb and O₂ molecules.", "The relaxed crystal is itself among the listed phases, one from the Materials Project.", "Nd is calculated as trivalent, with its 4f electrons held in the core, so their moment and levels are left out. Its PAW file is pslibrary's, regenerated with an added f projector that was set by agreement with VASP.", "Holding 4f in the core leaves false steps in formation energy from one lanthanide to the next. In our tests against measurement, and relative to La₂O₃, the sesquioxides in plain r²SCAN are bound too weakly by 0.4 eV for each Pr, 0.25 for Nd and 0.1 for Sm, and too strongly by up to 0.1 for Tb to Er and 0.2 for Tm. Gd's and Lu's, with 4f in the valence, are 0.15 and 0.2 too weak on that scale. The steps are smaller in alloys. The energy above the hull mostly cancels these steps. A frozen 4f shell overstates the lanthanides' contraction. In our r²SCAN tests against measured cells, insulators' volumes were typically 2% too large with Pr or Nd and 1 to 2% too small with Dy to Tm, against 0.5% too large with Y, La or Lu.", "The gap in r²SCAN is usually too narrow, but the 4f levels that are left out, above all Pr's and Tb's, can really lie inside a wide gap, and make the real one narrower still.", "Its values with spin–orbit coupling are our DFT code's without it, plus the changes that VASP finds in r²SCAN, since our DFT code can't add it with our PAW files that hold 4f electrons in the core."], "values": {"formation_energy_eV_per_atom": -3.105, "energy_above_hull_meV_per_atom": 0, "band_gap_eV": 3.48, "gap_is_direct": false, "least_direct_gap_eV": 3.76, "density_g_per_cm3": 6.88, "volume_Å3_per_atom": 14.62, "magnetic_order_without_4f_moments": "none", "formation_energy_with_spin_orbit_eV_per_atom": -3.095, "band_gap_with_spin_orbit_eV": 3.47, "least_direct_gap_with_spin_orbit_eV": 3.75, "dimensions_of_bonding": 3, "is_polar": false, "nearest_neighbours_Å": {"Sb–O": 1.98, "Nd–O": 2.3}, "neighbours": {"Nd1": "8 O (2 at 2.39, 2 at 2.42 and 4 at 2.73 Å) [distorted NdO₈ cube]", "Nd2": "7 O at 2.30 to 2.59 Å", "Sb": "6 O (4 at 1.98 and 2 at 2.04 Å) [SbO₆ octahedron, angles 83 to 97°]", "O1 and O3": "4 Nd at 2.30 to 2.42 Å", "O2": "2 Sb at 2.04 Å (142° apart) and 2 Nd at 2.59 Å", "O4": "1 Sb at 1.98 Å and 3 Nd (1 at 2.40, 1 at 2.49 and 1 at 2.73 Å)"}, "shortest_distances_of_other_pairs_Å": {"Nd–Nd": 3.58, "Nd–Sb": 3.66, "Sb–Sb": 3.86}, "lowest_mixture_of_other_formulas": [{"formula": "NdSbO4", "space_group": "P2_1/c", "share_of_atoms": 0.545, "formation_energy_eV_per_atom": -2.554, "structure_is_from": "the Materials Project"}, {"formula": "Nd2O3", "space_group": "Ia-3", "share_of_atoms": 0.455, "formation_energy_eV_per_atom": -3.616, "structure_is_from": "the Materials Project"}], "energy_above_that_mixture_meV_per_atom": -69}, "structure": {"cell": {"a": 7.664, "b": 10.884, "c": 7.712}, "sites": [["Nd", "4a", 0, 0, 0], ["Nd", "8g", 0.2338, 0.2669, 0.25], ["Sb", "4b", 0, 0.5, 0], ["O", "4c", 0, 0.1344, 0.25], ["O", "4c", 0, 0.4391, 0.25], ["O", "4c", 0, 0.8703, 0.25], ["O", "16h", 0.19, 0.3782, 0.5282]], "relaxed_in": "r²SCAN", "before_relaxation": {"source": "a calculated one from the Materials Project", "space_group": "Cmcm", "cell": {"a": 7.655, "b": 10.881, "c": 7.703}, "sites": [["Nd", "4a", 0, 0, 0], ["Nd", "8g", 0.234, 0.2667, 0.25], ["Sb", "4b", 0, 0.5, 0], ["O", "4c", 0, 0.1344, 0.25], ["O", "4c", 0, 0.4392, 0.25], ["O", "4c", 0, 0.8703, 0.25], ["O", "16h", 0.1903, 0.3782, 0.5281]]}}, "notes_on_the_results": {"notes": ["Through its 8 O, Nd1 shares edges with 10 Nd and 2 Sb. Through its 7 O, Nd2 shares edges with 7 Nd and 2 Sb, and corners with 1 Nd and 2 Sb. Through its 6 O, Sb shares edges with 6 Nd, and corners with 4 Nd and 2 Sb (Sb–O–Sb 142°).", "Another structure of this formula, one from the Materials Project in space group Cmcm too, lies 3 meV per atom above the crystal, which counts as a tie, and its volume is about 2% smaller.", "No moments survive from a start with parallel spins.", "The band gap is indirect, from the zone-boundary point k = (0, 1, 0) to Γ. The least direct gap lies at a point near k = (0, 0.11, 0). Here k is in the reciprocal axes of the conventional cell.", "In VASP's r²SCAN, the gap with spin–orbit coupling is 3.47 eV, against 3.47 eV without it."]}, "run_times": {"relaxation_and_ground_state": ["The learned potential PET-OMat, first guess at the structure, which DFT may not use (22 atoms): 7 s on 4 vCPUs (Intel Xeon).", "Our DFT code, r²SCAN single point, 2 runs (22 atoms): 25 s (128 k-points) and 26 s (36 k-points, spin-polarised) on 4 vCPUs (AMD EPYC).", "Our DFT code, r²SCAN relaxation (22 atoms, 36 k-points, 6 steps): 11 s on 16 vCPUs (AMD EPYC).", "Our DFT code, r²SCAN single point with band energies (22 atoms, 36 k-points, bands at 57 k-points): 7 s on 16 vCPUs (AMD EPYC).", "Our DFT code, r²SCAN single point with band energies, 2 runs (22 atoms, 36 k-points): 11 s (bands at 13 k-points) and 15 s (bands at 8 k-points) on 4 vCPUs (AMD EPYC)."]}}